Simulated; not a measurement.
{"fragment": "CH2", "formula": "CH2", "covered_by": "CH3*, 12 in the cell, or 7.9 a nm²", "face": "TaSi₂(10-12)", "about": "Part of a network of reactions for the thermal atomic layer deposition of TaSi2 on itself. The slab was cut from the crystal at rev-vdW-DF2's lattice (a = 4.800, c = 6.586 Å), and is 7.6 Å thick, with its lowest 52% of atoms held and Si outermost. In rev-vdW-DF2 it had the lowest surface energy of 24 endings of 6 low-index faces that aren't polar, each in its smallest cell, at chemical potentials midway between those of the film's equilibria with its two neighbouring solids. In rev-vdW-DF2's tests of this slab with Cl, CO and an adatom, a finer k-mesh than the energies' moved an energy of adsorption by up to 0.009 eV (0.6%), a wider cell (where the site was the same) by 0.01 eV (0.7%), and more held layers by 0.06 eV (3.8%), where the percentages are of those energies' mean size.", "method": "Plane-wave PAW DFT in our DFT code. rev-vdW-DF2 made the structures and vibrations, from starts that learned potentials proposed, and r²SCAN+rVV10, optB88-vdW and RPBE are single points on those structures. optB88-vdW is close kin to rev-vdW-DF2, so their agreement shows little. RPBE has no dispersion, so it binds large fragments too weakly, to the slab and to each other. A star marks what is adsorbed. Energies are electronic, with no zero-point energy unless they say so. PET-MAD ran with D3 dispersion. The slab is Ta27Si60, with its lowest 45 atoms held, in a cell of 1.53 nm² by 25 Å, with a dipole correction. Its k-mesh is 2×2 shifted for structures and 3×3 shifted for energies, which are extrapolated from a Gaussian smearing of 0.2 eV. Each energy had a search for lower electronic states. rev-vdW-DF2's also tested for a magnet, and the other methods have spin only where it found one. In a bond or a structure the slab's atoms are marked (s) and the layer's (l), and z is from the slab's highest atom under the layer alone. Atoms count as bonded within 1.22 times the sum of their covalent radii plus 0.1 Å, and hollows of different stacking aren't told apart. Wavenumbers are with the slab held still, so by the reduced mass the stretch of a bond to one of its atoms is too low, by up to about half where that atom is much the lighter. The layer is held still too, so the stretch of a heavy atom's bond to one of its light atoms can be several times too low. The layer's copies are spectators, and whatever the equation names is added to them. Every structure has that same count, which stay whole on the slab but are arranged anew, and its energy is taken against the layer alone, as its own search arranged it, which needn't be the lowest way. What is added can squeeze the spectators into the rest of a small cell, which can cost more than on a wide face at this coverage. Only a metal atom that is added, bare or in a complex, may bond to spectators, and not if one of its ligands is their like. Any other bond to one counts as another species, and so as another step. Whether such a layer would form, or last at a process's temperature, isn't tested here.", "the_layer_alone_in_rev-vdW-DF2": {"copies_by_their_bonds": {"C to 1 Si": 7, "C to 1 Si and 1 Ta; H to 1 Ta": 3, "C to 1 Ta": 2}, "it_rebuilds_the_face": "It moves atoms of the slab by up to about 1.1 Å."}, "known_errors": ["Against 9 binding energies of H, O and small molecules on Ru, Rh and Ir, derived from measurements, the mean absolute error was 0.33 eV (29% of the mean size) in rev-vdW-DF2, 0.49 (43%) in r²SCAN+rVV10, 0.33 (29%) in optB88-vdW and 0.29 (25%) in RPBE. In rev-vdW-DF2, all of them were too strong. RPBE's error is mostly that of NH₃ and two alkanes, which it binds too weakly or not at all. In rev-vdW-DF2, 7 differences between them of over 0.2 eV (0.61 on average) were 25% off, and 100% had the right sign. So rev-vdW-DF2 missed our pass mark (0.2 eV and 25%, with differences under 50% off and 85% right in sign). Trends between faces are barely tested. No measured case had a halogen, a precursor or a large ligand, or was on Mo or a compound.", "That check is of clean faces. Among spectators only two values were checked, water's binding among O on Ru and CO's barrier to burning among O on Rh (with 0.44 of a layer, against the measured 0.5), and the mean absolute error was 0.18 eV (20% of the mean size) in rev-vdW-DF2, 0.33 (37%) in r²SCAN+rVV10, 0.18 (21%) in optB88-vdW and 0.27 (30%) in RPBE. These are too few for a pass.", "A lower arrangement may exist. A fragment that is no step's reactant has seldom had such a start.", "Of 161 random states and tops on covered faces, a search twice as long from another seed found one lower by over 0.1 eV for 29 (18%), by 1.12 eV at most, and only a higher one for 25. It found one for 1 of the 2 that had none.", "In 14 random cases with no spin in the narrower cells, VASP's r²SCAN+rVV10 gave the saddles' heights over their two ends within 0.008 eV of this program's on average (1.0% of their mean size), and 0.04 eV at worst."], "search": "The learned potential PET-MAD relaxed 118 starts, and then 64 changes to the lowest. Some were set aside, as a spectator broke up (15 starts); one of the slab's atoms left its site (6 starts); two spectators came within bonding distance (2 starts); a spectator rose out of contact with the slab (1 start). Another learned potential relaxed the lowest again. DFT relaxed 5 of the proposed structures.", "reaction": "CH4(g) → CH2* + H2(g)", "its_energy_eV": {"covered": {"rev-vdW-DF2": 0.73, "r²SCAN+rVV10": 0.73, "optB88-vdW": 0.71, "RPBE": 1.34, "range": "0.63 eV, 72% of their mean size (0.02 eV without RPBE)", "signs": "agree"}, "clean": {"rev-vdW-DF2": 0.53, "r²SCAN+rVV10": 0.56, "optB88-vdW": 0.51, "RPBE": 1.04}}, "rise_from_the_clean_face_eV": {"rev-vdW-DF2": 0.2, "r²SCAN+rVV10": 0.16, "optB88-vdW": 0.2, "RPBE": 0.3, "range": "0.14 eV, 65% of their mean size (0.04 eV without RPBE)", "signs": "agree"}, "in_rev-vdW-DF2": {"bonded": "C to 2 Si and 1 Ta; H to 1 Ta", "bonded_on_the_clean_face": "C to 1 Si and 2 Ta; H to 1 Ta", "bonds_to_the_slab_Å": {"C1–Si(s)": [1.9, 1.97], "C1–Ta(s)": [2.49], "H2–Ta(s)": [2.08]}, "own_bonds_Å": {"C1–H2": 1.16, "C1–H3": 1.1}, "bader_charge_e": -1.39, "bader_charges_e": {"C1": -1.4, "H2": -0.04, "H3": 0.05}, "work_function_eV": {"the_layer_alone": 3.86, "with_it": 3.71}, "wavenumbers_cm-1": "307 470 578 622 726 900 1449 2350 2937", "to_the_nearest_spectators_Å": ["H3–H(l) 2.54", "H2–C(l) 2.64", "C1–C(l) 2.95"], "structure_Å": "C1 0.00 0.00 0.09; H2 0.61 -0.97 -0.05; H3 0.21 0.14 1.16; Ta(s) -0.23 -1.54 -1.86; Si(s) 0.73 1.34 -1.04; Si(s) -1.95 -0.23 0.01; H(l) 2.70 0.06 1.67; C(l) 1.82 -3.15 0.85; C(l) -2.24 -0.87 1.80"}, "doubts": ["Some of these results are doubtful; see the notes after them."], "notes_on_the_results": {"doubts": ["CH2*, with the layer, moves an atom of the slab by about 1.76 Å, so it doesn't simply lie on the face as that was cut.", "In rev-vdW-DF2 3 of 5 starts of CH2* didn't stay as they were. The lowest of those moved an atom of the surface by 1.9 Å, 0.11 eV below the given state, which may be short-lived.", "CH2* on the clean face moves an atom of the slab by 0.92 Å, so it doesn't simply lie on the face as that was cut."]}, "run_times": ["a search for a fragment's layers with the learned potential PET-MAD (167 atoms): 6,184 s on 16 vCPUs (AMD EPYC).", "anneals by molecular dynamics, and relaxations with a learned potential, and not DFT (135 atoms): 141 s on one shared H100.", "relaxations with a learned potential, and not DFT, 2 runs (135 to 138 atoms): 2 s each on one shared H100.", "rev-vdW-DF2 relaxation of a slab in our DFT code, 10 runs (135 to 138 atoms): 145 to 600 s each on 16 vCPUs (AMD EPYC, Intel Xeon).", "rev-vdW-DF2 single point on a slab in our DFT code, with a search for lower electronic states, 3 runs (135 to 138 atoms): 43 to 880 s each on 16 vCPUs (AMD EPYC, Intel Xeon).", "a search for a fragment's poses with the learned potential PET-MAD (90 atoms): 144 s on 16 vCPUs (AMD EPYC).", "a search for a fragment's poses among spectators with the learned potential PET-MAD (138 atoms): 956 s on 16 vCPUs (AMD EPYC).", "r²SCAN+rVV10 single point on a slab in our DFT code, with a search for lower electronic states, 2 runs (135 to 138 atoms): 287 to 309 s each on 16 vCPUs (AMD EPYC).", "optB88-vdW single point on a slab in our DFT code, with a search for lower electronic states, 2 runs (135 to 138 atoms): 76 to 128 s each on 16 vCPUs (AMD EPYC).", "RPBE single point on a slab in our DFT code, with a search for lower electronic states, 2 runs (135 to 138 atoms): 101 to 123 s each on 16 vCPUs (AMD EPYC, Intel Xeon).", "rev-vdW-DF2 force constants of an adsorbate by finite differences in our DFT code (138 atoms): 532 s on 16 vCPUs (Intel Xeon)."]}